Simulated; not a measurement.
{"formula": "ScHfNi10", "space_group": "Pmmm", "property": "relaxed structure and formation energy", "method": {"name": "r²SCAN", "program": "dft", "known_error": "On magnetic metals in our tests, it missed measured formation enthalpies by 0.08 eV per atom and volumes by 2% on average. Its competing phases and elements may have used any of our builds. Put on one zero, their energies agreed within 0.13 meV per atom in nine of ten, but about one magnetic run in fifty ended in another state."}, "notes": ["A learned potential took the relaxation's first steps, and DFT finished it. No distortion of lower symmetry was looked for, except any that an order of spins or orbitals brings, so the crystal may be unstable against one.", "The values with spin–orbit coupling rest on a further run, with no atom moved and the spins started along c. All the others leave it out.", "The hull is built from a list of measured and predicted phases of these elements, in the same method. Most of those were relaxed by a learned potential and then loosely by DFT, which in a few left the potential's cell as it was.", "In our tests the cohesive energies of 22 transition metals missed by 0.4 eV per atom on average, and a compound carries its elements' errors in proportion.", "The states at the Fermi level are averaged over about 0.1 eV.", "A label such as Ni1 counts that element's sites, in the structure's order.", "The formation energy is relative to hcp Sc (ferromagnetic in r²SCAN, unlike the real metal; the moments lower that metal by about 40 meV per Sc atom), hcp Hf and ferromagnetic fcc Ni.", "Our list of phases has no other structure of this formula, so none was compared."], "caution": "Some of these results are doubtful; see the notes after them.", "values": {"formation_energy_eV_per_atom": -0.263, "energy_above_hull_meV_per_atom": 40, "cohesive_energy_eV_per_atom": 5.01, "band_gap_eV": 0.0, "states_at_fermi_level_per_eV_per_atom": 0.71, "unenhanced_sommerfeld_coefficient_mJ_per_K2_per_mol_of_atoms": 1.67, "density_g_per_cm3": 9.03, "volume_Å3_per_atom": 12.42, "magnetic_order": "ferromagnetic", "kind_of_order_is_decided_in_this_method": true, "net_moment_μB_per_formula_unit": 3.49, "formation_energy_with_spin_orbit_eV_per_atom": -0.263, "band_gap_with_spin_orbit_eV": 0.0, "states_at_fermi_level_with_spin_orbit_per_eV_per_atom": 0.73, "dimensions_of_bonding": 3, "is_polar": false, "nearest_neighbours_Å": {"Ni–Ni": 2.32, "Hf–Ni": 2.7, "Sc–Ni": 2.71}, "neighbours": {"Sc": "18 Ni (6 at 2.71, 4 at 3.05 and 8 at 3.07 Å)", "Hf": "18 Ni (6 at 2.70, 8 at 3.03 and 4 at 3.05 Å)", "Ni1": "8 Ni (4 at 2.33 and 4 at 2.38 Å) and 4 Hf at 3.05 Å [icosahedron]", "Ni2": "8 Ni (4 at 2.36 and 4 at 2.38 Å) and 4 Sc at 3.05 Å [distorted icosahedron]", "Ni3": "9 Ni (6 at 2.38, 1 at 2.69 and 2 at 2.71 Å), 2 Hf at 2.70 Å and 1 Sc at 2.71 Å", "Ni4": "9 Ni (6 at 2.38, 2 at 2.71 and 1 at 2.72 Å), 1 Hf at 2.70 Å and 2 Sc at 2.71 Å", "Ni5": "8 Ni at 2.32 to 2.38 Å, 2 Hf at 3.03 Å and 2 Sc at 3.07 Å [icosahedron]"}, "shortest_distances_of_other_pairs_Å": {"Sc–Sc": 3.91, "Hf–Hf": 3.91}, "lowest_mixture_of_other_formulas": [{"formula": "ScNi4", "space_group": "C2/m", "share_of_atoms": 0.417, "formation_energy_eV_per_atom": -0.329, "structure_is_by_analogy": true}, {"formula": "HfNi3", "space_group": "R-3m", "share_of_atoms": 0.333, "formation_energy_eV_per_atom": -0.498, "structure_is_from": "the Materials Project"}, {"formula": "Ni", "share_of_atoms": 0.25}], "energy_above_that_mixture_meV_per_atom": 40}, "structure": {"cell": {"a": 3.913, "b": 4.691, "c": 8.122}, "sites": [["Sc", "1a", 0, 0, 0], ["Hf", "1g", 0, 0.5, 0.5], ["Ni", "1d", 0.5, 0, 0.5], ["Ni", "1f", 0.5, 0.5, 0], ["Ni", "2q", 0, 0, 0.3342], ["Ni", "2r", 0, 0.5, 0.1677], ["Ni", "4v", 0.5, 0.2525, 0.2529]], "relaxed_in": "r²SCAN", "before_relaxation": {"source": "a calculated one from the Alexandria database", "space_group": "Pmmm", "cell": {"a": 3.962, "b": 4.738, "c": 8.185}, "sites": [["Sc", "1a", 0, 0, 0], ["Hf", "1g", 0, 0.5, 0.5], ["Ni", "1d", 0.5, 0, 0.5], ["Ni", "1f", 0.5, 0.5, 0], ["Ni", "2q", 0, 0, 0.3344], ["Ni", "2r", 0, 0.5, 0.1678], ["Ni", "4v", 0.5, 0.2524, 0.2529]]}}, "notes_on_the_results": {"notes": ["DFT often gives a metal weak moments that the real one lacks, so this one's may not be real."]}, "run_times": {"relaxation_and_ground_state": ["The learned potential PET-OMat, first guess at the structure, which DFT may not use (12 atoms): 9 s on 4 vCPUs (Intel Xeon).", "r²SCAN single point, 3 runs (12 atoms): from 26 s (72 k-points, spin-polarised) to 52 s (600 k-points) on 4 vCPUs (Intel Xeon), summing to 1.9 min.", "r²SCAN single point, 10 runs (12 atoms, spin-polarised): from 8 s to 30 s (both of those: 320 k-points, light settings) on 16 vCPUs, summing to 2.7 min.", "r²SCAN relaxation, 2 runs (12 atoms, 5 steps): 18 s (252 k-points, spin-polarised) and 25 s (600 k-points) on 16 vCPUs (Intel Xeon).", "r²SCAN single point with band energies (12 atoms, 600 k-points, bands at 275 k-points, spin-polarised): 66 s on 16 vCPUs (Intel Xeon).", "r²SCAN single point with density of states (12 atoms, 120 k-points, 960-point k-mesh for the density of states, spin-polarised): 23 s on 16 vCPUs (Intel Xeon).", "r²SCAN+SOC single point with density of states (12 atoms, 120 k-points, 960-point k-mesh for the density of states): 42 s on 16 vCPUs (AMD EPYC).", "Together these used 98 vCPU-minutes."]}}